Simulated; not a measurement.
{"formula": "AsOF", "space_group": "Cc", "property": "surface energy and band edges", "of": {"face": "(0 1 0)", "termination": "AsF, with O at 0.48 Å beneath it as cut"}, "method": {"name": "r²SCAN+rVV10 on a slab, with HSE06 for the band edges that are marked so", "program": "dft", "known_error": "In our tests on ten faces, ionisation energies were on average 0.4 eV off in HSE06 and 0.8 in r²SCAN, and up to 1.1 and 1.7 too low (MgO), and seven faces' affinities 0.3 and 0.4 eV off on average, and up to 0.9 and 1.2; the surface energy is untested."}, "notes": ["Layers, chains or molecules can stay where the learned potential left them, with forces under the limit, so the outer atoms' moves are unsure.", "The cut breaks no bond between nearest neighbours.", "The slab is bare and stoichiometric. A learned potential (PET-OMat) chose its cut and starting positions, from which r²SCAN+rVV10 relaxed it, with its middle held. A reconstruction may have been missed.", "The remaining notes are on the crystal's structure and ground state.", "The gap in r²SCAN+rVV10 is typically 20 to 30% too narrow, by our tests."], "caution": "The crystal's structure or ground state is in some doubt; see the notes after the results.", "values": {"surface_energy_J_per_m2": 0.15, "ionisation_energy_eV": 6.79, "electron_affinity_eV": 2.17, "ionisation_energy_hse06_eV": 7.27, "electron_affinity_hse06_eV": 1.75, "gap_at_face_eV": 4.62, "tensile_surface_stress_averaged_over_directions_N_per_m": 0.0, "outer_atoms_move_out_from_slab_middle_A": {"As": 0.02, "F": 0.05}}, "structure": {"cell": {"a": 4.548, "b": 9.196, "c": 4.556, "beta": 94}, "sites": [["As", "4a", 0, 0.1186, 0], ["O", "4a", 0.0351, 0.0651, 0.374], ["F", "4a", 0.1078, 0.3839, 0.4615]], "relaxed_in": "r²SCAN+rVV10", "starting_structure": "a calculated one from the Alexandria database", "slab": {"atoms": 30, "thickness_A": 23.0, "surface_cell": {"a": 4.56, "b": 4.55, "gamma": 94.0}}}, "ground_state": {"method": "r²SCAN+rVV10", "program": "dft", "energy_above_hull_meV_per_atom": 0, "magnetic_order": "none"}, "notes_on_the_results": {"notes": ["The remaining notes are on the crystal's structure and ground state.", "Learned potentials relaxed some other structures of this formula and put them higher, and DFT didn't calculate them, so one may still be lower."]}, "run_times": {"this_property": ["The learned potential PET-OMat, first guess at the structure, which DFT may not use (6 atoms): 11 s on 4 vCPUs (AMD EPYC).", "The learned potential PET-OMat, screening and relaxations of candidate slabs, 2 runs (at most 128 atoms): 87 s (1 face) and 5.0 min (13 faces) on 16 vCPUs (AMD EPYC).", "r²SCAN+rVV10 relaxation in a fixed cell, 2 runs (16 k-points, cell with vacuum): 12 s (18 atoms, 6 steps) and 19 s (30 atoms, 3 steps) on 16 vCPUs (AMD EPYC).", "r²SCAN+rVV10 single point, 4 runs: from 9 s (6 atoms, 150 k-points) to 22 s (18 atoms, 25 k-points, cell with vacuum) on 4 vCPUs (AMD EPYC), summing to 51 s.", "r²SCAN+rVV10 single point, 4 runs: from 11 s (30 atoms, 25 k-points, cell with vacuum) to 2.0 min (42 atoms, 84 k-points, cell with vacuum) on 16 vCPUs, summing to 3.4 min.", "r²SCAN+rVV10 single point with band energies (30 atoms, 25 k-points, bands at 38 k-points, cell with vacuum): 35 s on 16 vCPUs (AMD EPYC).", "r²SCAN+rVV10 single point with band energies, 2 runs (6 atoms, bands at 1 k-point): 5 s (48 k-points) and 7 s (90 k-points) on 4 vCPUs (AMD EPYC).", "HSE06 single point with band energies (6 atoms, 48 k-points, bands at 4 k-points): 10 s on 16 vCPUs (AMD EPYC).", "HSE06 single point (18 atoms, 9 k-points, cell with vacuum): 18 s on 16 vCPUs (AMD EPYC).", "Together these used 3.1 vCPU-hours.", "These runs were for 2 cuts of its faces together."]}}